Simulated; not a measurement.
{"series": "Ions by the loss of Cp from MCp(PF3), in the gas", "what_changes": "the central atom, M", "about": "These values are gathered from the members' own records, and the series may have further members that aren't given here. A pair of members is compared in the methods that have both. The methods disagree on it if two put it in opposite orders, each by more than any stated margin, and it's otherwise too close to tell if one is within that margin. Signs are counted likewise. A percentage is null where the mean size is within the margin. Agreement between methods doesn't show that they're right.", "quantities": [{"quantity": "the threshold at 0 K of dissociative attachment, with the electron on what is lost, in eV", "methods_and_checks": ["A threshold is the least energy that an electron has to bring for the parts at rest, with no barrier or resonance calculated, and a negative one means that the step gives out energy. Single points in PySCF, in a triple-zeta basis with diffuse functions (quadruple zeta for CCSD(T)), on ωB97X-D3(BJ) structures, with a shared spin–orbit shift and, unless the value is vertical, zero-point energy. A member may never have been made. Each ion has the lowest form that any start reached. Other isomers weren't searched for, and may lie lower. Thresholds of attachment aren't checked against measurements."], "members": [{"member": "e⁻ + CoCp(PF3) → Co(PF3) + Cp⁻", "note": "In ωB97M-V, Co(PF3) is a mixture of spins (⟨S²⟩ is 0.93, against 0.75 for a pure doublet), and no energy is corrected for that.", "ωB97M-V": 2.22, "PBE0-D3(BJ)": 2.32, "r²SCAN-D4": 2.39, "B2GP-PLYP-D3(BJ)": 1.66}, {"member": "e⁻ + RhCp(PF3) → Rh(PF3) + Cp⁻", "note": "The methods disagree on the spin of RhCp(PF3): the triplet is lower in PBE0-D3(BJ) and r²SCAN-D4, by up to 0.07 eV. The relaxed RhCp(PF3) is taken as the singlet in every method.", "ωB97M-V": 1.0, "PBE0-D3(BJ)": 1.11, "r²SCAN-D4": 1.27, "B2GP-PLYP-D3(BJ)": 1.31}, {"member": "e⁻ + IrCp(PF3) → Ir(PF3) + Cp⁻", "note": "The singlet of IrCp(PF3) lies too close to its triplet to be sure of its spin.", "ωB97M-V": 1.46, "PBE0-D3(BJ)": 1.56, "r²SCAN-D4": 1.6, "B2GP-PLYP-D3(BJ)": 1.48}, {"member": "e⁻ + CuCp(PF3) → Cu(PF3) + Cp⁻", "ωB97M-V": 2.07, "PBE0-D3(BJ)": 2.02, "r²SCAN-D4": 2.24, "B2GP-PLYP-D3(BJ)": 2.28}], "agreement": {"margin": 0.05, "all methods": {"on_each_member's_sign": {"agree": 4, "disagree": 0}, "on_each_pair's_order": {"agree": 5, "disagree": 1}}, "PBE0-D3(BJ) against ωB97M-V": {"on_each_member's_sign": {"agree": 4, "disagree": 0}, "on_each_pair's_order": {"agree": 6, "disagree": 0}, "mean_difference": 0.065, "mean_absolute_difference_as_percent_of_the_mean_size": 5.3, "mean_absolute_difference_in_changes_between_members_as_percent_of_their_mean_size": 11.2}, "r²SCAN-D4 against ωB97M-V": {"on_each_member's_sign": {"agree": 4, "disagree": 0}, "on_each_pair's_order": {"agree": 6, "disagree": 0}, "mean_difference": 0.188, "mean_absolute_difference_as_percent_of_the_mean_size": 11.1, "mean_absolute_difference_in_changes_between_members_as_percent_of_their_mean_size": 9.1}, "B2GP-PLYP-D3(BJ) against ωB97M-V": {"on_each_member's_sign": {"agree": 4, "disagree": 0}, "on_each_pair's_order": {"agree": 5, "disagree": 1}, "mean_difference": -0.005, "mean_absolute_difference_as_percent_of_the_mean_size": 16.3, "mean_absolute_difference_in_changes_between_members_as_percent_of_their_mean_size": 65.6}}}, {"quantity": "the threshold at 0 K of dissociative ionisation, in eV", "methods_and_checks": ["A threshold is the least energy that an electron has to bring for the parts at rest, with no barrier or resonance calculated, and a negative one means that the step gives out energy. Single points in PySCF, in a triple-zeta basis with diffuse functions (quadruple zeta for CCSD(T)), on ωB97X-D3(BJ) structures, with a shared spin–orbit shift and, unless the value is vertical, zero-point energy. A member may never have been made. Each ion has the lowest form that any start reached. Other isomers weren't searched for, and may lie lower. The check that follows covers only the members that are marked as within it. On 16 measured thresholds of dissociative ionisation (of halomethanes, three hydrides and three carbonyls), ωB97M-V is off by a mean of 0.25 eV (2.1%), which passes the limit of 3% that was set beforehand, as do its trends."], "members": [{"member": "e⁻ + RhCp(PF3) → Rh(PF3)⁺ + Cp + 2 e⁻", "note": "The methods disagree on the spin of RhCp(PF3): the triplet is lower in PBE0-D3(BJ) and r²SCAN-D4, by up to 0.07 eV. The relaxed RhCp(PF3) is taken as the singlet in every method.", "ωB97M-V": 10.54, "PBE0-D3(BJ)": 10.56, "r²SCAN-D4": 10.73, "B2GP-PLYP-D3(BJ)": 11.08}, {"member": "e⁻ + IrCp(PF3) → Ir(PF3)⁺ + Cp + 2 e⁻", "note": "The singlet of IrCp(PF3) lies too close to its triplet to be sure of its spin.", "ωB97M-V": 11.44, "PBE0-D3(BJ)": 11.52, "r²SCAN-D4": 11.59, "B2GP-PLYP-D3(BJ)": 11.76}, {"member": "e⁻ + CuCp(PF3) → Cu(PF3)⁺ + Cp + 2 e⁻", "ωB97M-V": 10.2, "PBE0-D3(BJ)": 10.25, "r²SCAN-D4": 10.66, "B2GP-PLYP-D3(BJ)": 10.55}], "agreement": {"margin": 0.05, "all methods": {"on_each_member's_sign": {"agree": 3, "disagree": 0}, "on_each_pair's_order": {"agree": 3, "disagree": 0}}, "PBE0-D3(BJ) against ωB97M-V": {"on_each_member's_sign": {"agree": 3, "disagree": 0}, "on_each_pair's_order": {"agree": 3, "disagree": 0}, "mean_difference": 0.05, "mean_absolute_difference_as_percent_of_the_mean_size": 0.5, "mean_absolute_difference_in_changes_between_members_as_percent_of_their_mean_size": 4.8}, "r²SCAN-D4 against ωB97M-V": {"on_each_member's_sign": {"agree": 3, "disagree": 0}, "on_each_pair's_order": {"agree": 3, "disagree": 0}, "mean_difference": 0.267, "mean_absolute_difference_as_percent_of_the_mean_size": 2.5, "mean_absolute_difference_in_changes_between_members_as_percent_of_their_mean_size": 25.0}, "B2GP-PLYP-D3(BJ) against ωB97M-V": {"on_each_member's_sign": {"agree": 3, "disagree": 0}, "on_each_pair's_order": {"agree": 3, "disagree": 0}, "mean_difference": 0.403, "mean_absolute_difference_as_percent_of_the_mean_size": 3.8, "mean_absolute_difference_in_changes_between_members_as_percent_of_their_mean_size": 17.7}}}, {"quantity": "the threshold at 0 K of dissociative attachment, with the electron on what remains, in eV", "methods_and_checks": ["A threshold is the least energy that an electron has to bring for the parts at rest, with no barrier or resonance calculated, and a negative one means that the step gives out energy. Single points in PySCF, in a triple-zeta basis with diffuse functions (quadruple zeta for CCSD(T)), on ωB97X-D3(BJ) structures, with a shared spin–orbit shift and, unless the value is vertical, zero-point energy. A member may never have been made. Each ion has the lowest form that any start reached. Other isomers weren't searched for, and may lie lower. Thresholds of attachment aren't checked against measurements."], "members": [{"member": "e⁻ + RhCp(PF3) → Rh(PF3)⁻ + Cp", "note": "The methods disagree on the spin of RhCp(PF3): the triplet is lower in PBE0-D3(BJ) and r²SCAN-D4, by up to 0.07 eV. The relaxed RhCp(PF3) is taken as the singlet in every method.", "ωB97M-V": 1.67, "PBE0-D3(BJ)": 1.56, "r²SCAN-D4": 1.47, "B2GP-PLYP-D3(BJ)": 1.45}, {"member": "e⁻ + IrCp(PF3) → Ir(PF3)⁻ + Cp", "note": "The singlet of IrCp(PF3) lies too close to its triplet to be sure of its spin. The triplet of Ir(PF3)⁻ lies too close to its singlet to be sure of its spin.", "ωB97M-V": 2.31, "PBE0-D3(BJ)": 2.14, "r²SCAN-D4": 2.05, "B2GP-PLYP-D3(BJ)": 1.87}, {"member": "e⁻ + CuCp(PF3) → Cu(PF3)⁻ + Cp", "ωB97M-V": 2.56, "PBE0-D3(BJ)": 2.39, "r²SCAN-D4": 2.53, "B2GP-PLYP-D3(BJ)": 2.81}], "agreement": {"margin": 0.05, "all methods": {"on_each_member's_sign": {"agree": 3, "disagree": 0}, "on_each_pair's_order": {"agree": 3, "disagree": 0}}, "PBE0-D3(BJ) against ωB97M-V": {"on_each_member's_sign": {"agree": 3, "disagree": 0}, "on_each_pair's_order": {"agree": 3, "disagree": 0}, "mean_difference": -0.15, "mean_absolute_difference_as_percent_of_the_mean_size": 6.9, "mean_absolute_difference_in_changes_between_members_as_percent_of_their_mean_size": 6.7}, "r²SCAN-D4 against ωB97M-V": {"on_each_member's_sign": {"agree": 3, "disagree": 0}, "on_each_pair's_order": {"agree": 3, "disagree": 0}, "mean_difference": -0.163, "mean_absolute_difference_as_percent_of_the_mean_size": 7.5, "mean_absolute_difference_in_changes_between_members_as_percent_of_their_mean_size": 25.8}, "B2GP-PLYP-D3(BJ) against ωB97M-V": {"on_each_member's_sign": {"agree": 3, "disagree": 0}, "on_each_pair's_order": {"agree": 3, "disagree": 0}, "mean_difference": -0.137, "mean_absolute_difference_as_percent_of_the_mean_size": 13.9, "mean_absolute_difference_in_changes_between_members_as_percent_of_their_mean_size": 77.5}}}]}